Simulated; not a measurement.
{"formula": "Y3Ni3Zn", "space_group": "Cmcm", "property": "electric field gradients and quadrupole couplings", "method": {"name": "r²SCAN", "program": "our DFT code", "known_error": "In our tests on 74 crystals, 83 quadrupole couplings of various elements lay typically 10% from the measured ones, and within 25% four times in five, though small ones can be far off."}, "notes": ["The gradients are for atoms at rest. Vzz is the tensor's principal value of largest size. A coupling is the size of eQVzz/h, for the isotope's tabulated quadrupole moment Q (Stone, IAEA, INDC(NDS)-0833, 2021). A site's number counts its element's sites in the structure's order."], "caution": "Some of these results are doubtful; see the notes after them.", "values": {"sites": {"Y1": {"Vzz_1e21_V_per_m2": -2.77, "asymmetry": 0.43}, "Y2": {"Vzz_1e21_V_per_m2": 5.56, "asymmetry": 0.06}, "Ni1": {"Vzz_1e21_V_per_m2": -2.46, "asymmetry": 0.1, "isotope": "61Ni", "quadrupole_coupling_size_MHz": 9.63, "highest_NQR_line_MHz": 4.82}, "Ni2": {"Vzz_1e21_V_per_m2": 5.54, "asymmetry": 0.18, "isotope": "61Ni", "quadrupole_coupling_size_MHz": 21.7, "highest_NQR_line_MHz": 10.9}, "Zn": {"Vzz_1e21_V_per_m2": 8.52, "asymmetry": 0.48, "Vzz_axis": "at 89° to its shortest bond (to Ni)", "isotope": "67Zn", "quadrupole_coupling_size_MHz": 25.1, "highest_NQR_line_MHz": 7.23}}}, "structure": {"cell": {"a": 4.166, "b": 9.746, "c": 12.96}, "sites": [["Y", "4c", 0, 0.0109, 0.25], ["Y", "8f", 0, 0.2941, 0.1035], ["Ni", "4c", 0, 0.7143, 0.25], ["Ni", "8f", 0, 0.418, 0.5897], ["Zn", "4a", 0, 0, 0]], "relaxed_in": "r²SCAN", "starting_structure": "a calculated one from the Alexandria database"}, "ground_state": {"method": "r²SCAN", "program": "our DFT code", "energy_above_hull_meV_per_atom": 5, "magnetic_order": "none"}, "notes_on_the_results": {"notes": ["The gradient at Ni1 and Ni2 is less sure than the known error says. In our repeats of gradients over 0.3 × 10²¹ V/m² that passed our other checks, our DFT code's and VASP's sizes differed by over a quarter at 17 of 48 sites of Ni and 12 of 44 of Ir, against 4% of all others.", "At Y1, Y2, Ni1 and Ni2, a coarser mesh of k-points may change the gradient by up to a quarter, or by 0.04 × 10²¹ V/m² where it is small."]}, "run_times": {"this_property": ["Our DFT code, r²SCAN single point with electric field gradients, 2 runs (14 atoms): 27 s (768 k-points) and 30 s (384 k-points) on 16 vCPUs."]}}